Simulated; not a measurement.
{"formula": "BS", "space_group": "R-3m", "property": "point defect", "of": {"defect": "P on S's site"}, "method": {"name": "HSE06 supercell at one k-point, with the atoms held where r²SCAN+rVV10 left them after a search in PBEsol, and corrected for its size", "program": "VASP 6.6.1, with our DFT code for the band gap and the permittivities, and pydefect 0.10.1 for the correction", "known_error": "Only two deep acceptors' levels were checked, which were 0.06 and 0.13 eV deeper than measured."}, "notes": ["Charges from +1 to −1 were calculated, in a supercell of 64 atoms whose images lie 9.8 Å apart. There, at one mean-value k-point, away from Γ, VASP relaxed eight defect structures with PBEsol, and then, with r²SCAN+rVV10, the best at each charge that the defect held. A relaxation stops, often at its first step in the second functional, once it is predicted to gain under 4 meV more in the first or 8 meV in the second, and that gain is counted. One that runs out of steps may have up to 50 meV left. The size correction (after Kumagai and Oba) uses a static permittivity of 4.0 to 7.6 by axis.", "Only the nearest neighbours are listed, so longer bonds may be left out.", "The remaining notes are on the crystal's structure and ground state.", "The gap in r²SCAN+rVV10 is typically 20 to 30% too narrow, by our tests."], "caution": "Some of these results are doubtful; see the notes after them.", "structure": {"cell": {"a": 3.05, "c": 20.446}, "sites": [["B", "6c", 0, 0, 0.0415], ["S", "6c", 0, 0, 0.251]], "relaxed_in": "r²SCAN+rVV10", "starting_structure": "a calculated one from the Open Quantum Materials Database"}, "values": {"host_band_gap_eV": 2.96, "stable_charges": [0, -1], "transition_levels": [{"charges": "0/-1", "above_valence_band_eV": 0.81, "below_conduction_band_eV": 2.14}]}, "ground_state": {"method": "r²SCAN+rVV10", "program": "our DFT code", "energy_above_hull_meV_per_atom": 0, "magnetic_order": "none"}, "notes_on_the_results": {"notes": ["VASP then ran HSE06 on two of the defect's structures and on the perfect cell, with the atoms held. Those are the states that were stable in r²SCAN or might become so, and the hybrid hasn't tested any other charge. The valence-band top is the perfect cell's highest level, moved by r²SCAN's step from its k-point to the true top, and the gap of 3.0 eV is HSE06's by our DFT code.", "As the Fermi level rises through the gap, the defect's charge goes from 0 to −1. (0/−1) lies 0.81 eV above the valence-band top and 2.14 eV below the conduction-band bottom. No positive state was found to be stable in the gap.", "Counting from the valence-band top, the study from r²SCAN+rVV10's energies, in the same gap, has (0/−1) at 0.91 eV.", "At a charge of −1, it has 3 B at 1.96 Å, where S had 3 B at 1.95 Å. At a charge of 0, with one unpaired electron and 39% of the atoms' spin on one P, it has 3 B at 1.94 Å, where S had 3 B at 1.95 Å.", "At a charge of 0, HSE06 leaves a force of 0.8 eV/Å, net of any in the perfect cell, on an atom, so that state might gain up to some tenths of an eV by relaxing.", "HSE06 often makes so wide a gap too narrow, by a few tenths of an eV or, in the widest, by over 2 eV, so levels may lie further from one edge or both than is given, and one just inside the true gap may be missed."]}, "run_times": {"this_property": ["Our DFT code, r²SCAN single point, 2 runs (4 atoms): 2 s (200 k-points) and 3 s (722 k-points) on 4 vCPUs (Intel Xeon 6975P-C).", "Our DFT code, r²SCAN single point with band energies, 3 runs (4 atoms): from 5 s (200 k-points, bands at 34 k-points) to 12 s (200 k-points, bands at 105 k-points) on 4 vCPUs, summing to 22 s.", "Our DFT code, HSE06 single point with band energies (4 atoms, 200 k-points, bands at 3 k-points): 14 s on 16 vCPUs (AMD EPYC).", "Our DFT code, r²SCAN DFPT Γ-point phonons, permittivity and Born charges with their ground state (4 atoms, 200 k-points, further k-points of its own for the field's response): 16 s on 4 vCPUs (AMD EPYC).", "pydefect, finite-size charge corrections, 8 runs: 2 to 3 s each on 4 vCPUs (AMD EPYC), summing to 18 s.", "Its runs, timed or not, include those on the perfect crystal, and the semilocal search for the defect's structures."]}}